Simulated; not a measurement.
{"material": "Fdd2 PdF₄(110) on P-3m1 AgScSe₂(10-10)", "family": "junctions of semiconductors and insulators", "design": {"substrate": "AgScSe2", "film": "PdF4", "fit": 1}, "method": "One abrupt interface between two stoichiometric slabs in vacuum, at 0 K, with the film strained to the substrate. Indices are on the axes of each space group's standard setting. Each crystal was relaxed beforehand in r²SCAN+rVV10 in VASP. The learned potential PET-MAD ranked its faces and endings, and with D3 chose the arrangement, and but for magnetic metals and some other magnets set the film's thinning and inner displacements and each slab's far face, which DFT holds as they are. r²SCAN+rVV10 in our DFT code (PAW, 480 eV, dipole correction) relaxed up to 6 Å on each side of the interface, and the same atoms of each slab alone, for up to three pairs of endings. The values are those of the pair with the highest work of separation less the cost of its two cuts, which is the potential's less what the bare slabs gain in DFT. Band edges are those of the unstrained bulk crystals in HSE06, plus any spin–orbit shift from r²SCAN in VASP, lined up by the atoms' potentials in each slab's middle, and followed to the interface along any field there.", "check_against_measurements": {"summary": "The valence offsets were compared with published measurements on 103 pairs, whatever face was measured, and the conduction offsets on 40, many of them derived from measured gaps. They were 0.91 and 0.93 eV off (root mean square). Half of the valence offsets were within 0.38 eV, but 19 missed by over 1 eV, and the worst by 3.9 eV. Sorted afterwards, those with a face that is said to be made neutral by a partly filled plane, or with a warning of a field, did no better than predicting no change, and those with a gap of over 6 eV were about 1.2 eV off. The work and the dipole are unchecked. About a fifth of the library was added after this comparison: most of its magnets, ordered alloys and semimetals, every crystal of over 24 atoms, and those with Pr, Nd or a noble gas.", "properties": {"valence offset": {"bar": "missed, with a mean error in a change of 0.92 eV, against a bar of 0.35 and 1.76 for predicting no change", "least_change_taken_as_resolved": "0.95 eV"}, "conduction offset": {"bar": "missed, with a mean error in a change of 0.70 eV, against a bar of 0.35 and 1.42 for predicting no change", "least_change_taken_as_resolved": "0.95 eV"}}}, "warnings": ["Nothing tests how far the two crystals would react in time, or whether this interface could be grown. Other faces, endings or oxygen contents can give very different values."], "caution": "Some of these results are doubtful; see the notes after them.", "substrate": {"formula": "AgScSe2", "space_group": "P-3m1", "lattice_lengths_A": [3.885, 3.885, 6.591], "face": "(10-10)", "cells_in_the_ending": 1, "outer_planes_before_relaxing": "Se, AgSc at 1.1 Å, Se at 2.2 Å", "on_the_relaxed_bare_face": "each element's outermost atom lies at a depth of 0.0 Å for Se, 1.2 Å for Ag and 1.2 Å for Sc", "hse06_gap_eV": 1.35, "r2scan_rvv10_gap_without_spin_orbit_coupling_eV": 0.91, "spin_orbit_coupling_included": true, "bare_ionisation_energy_eV": 5.8, "bare_electron_affinity_eV": 4.45}, "film": {"formula": "PdF4", "space_group": "Fdd2", "lattice_lengths_A": [9.1, 9.437, 5.586], "face": "(110)", "cells_in_the_ending": 1, "outer_planes_before_relaxing": "F, F at 0.6 Å, Pd₂F₂ at 1.8 Å, F₂ at 2.1 Å (the cut goes through a plane of F₂, and leaves it partly filled, with F)", "on_the_relaxed_bare_face": "each element's outermost atom lies at a depth of 0.0 Å for F and 1.8 Å for Pd", "note": "The lattice lengths are the unstrained crystal's, and the bare levels the strained film's.", "hse06_gap_eV": 2.96, "r2scan_rvv10_gap_without_spin_orbit_coupling_eV": 1.27, "spin_orbit_coupling_included": true, "bare_ionisation_energy_eV": 10.7, "bare_electron_affinity_eV": 7.74}, "fit": "2 cells of PdF₄(110) on 3 of AgScSe₂(10-10), with [1-10] along [0001], in 76.8 Å² and 224 atoms; the film is strained by +4.3% and +0.5% in the plane and −1.0% along its normal", "values": {"valence_offset_eV": -2.27, "conduction_offset_eV": -0.66, "work_of_separation_J_per_m2": 3.46, "shortest_distance_across_A": 1.94, "interface_dipole_eV": 2.63, "alignment": "staggered (type II), with the lower conduction edge in PdF₄ and the higher valence edge in AgScSe₂"}, "standard_errors": {}, "definitions": {"valence_offset_eV": "The film's valence edge less the substrate's.", "conduction_offset_eV": "The film's conduction edge less the substrate's.", "work_of_separation_J_per_m2": "The energy to part the interface into two relaxed slabs, with the film still strained.", "shortest_distance_across_A": "The shortest distance between an atom of the substrate and one of the film.", "interface_dipole_eV": "How far joining raises the film's levels against the substrate's, from where a common vacuum level puts them."}, "search": ["the learned potential PET-MAD, with D3's dispersion, relaxed 32 placings, and has a work of separation of 2.89 J/m² for this one", "AgScSe₂ ends, before relaxing and in one cell of its face, in Se, AgSc at 1.1 Å, Se at 2.2 Å", "PdF₄ ends, before relaxing and in one cell of its face, in F, F at 0.6 Å, Pd₂F₂ at 1.8 Å, F₂ at 2.1 Å (the cut goes through a plane of F₂, and leaves it partly filled, with F)"], "other_endings": [], "bonding": "shortest distance across 1.94 Å (F–Sc, the film's atom first); contacts within 1.17 times their covalent radii and 0.7 Å of both atoms' shortest: F–Sc 15.6 per nm² at 1.94–2.25 Å, F–Ag 1.3 per nm² at 2.20 Å, Pd–Se 2.6 per nm² at 2.33–3.01 Å", "structure": {"cell_A": [[0.0, 6.591, 0.0], [-11.655, 0.0, 0.0], [0.0, 0.0, 60.48]], "symbols": "Se Ag Sc Se Se Ag Sc Se Se Ag Sc Se Se Ag Sc Se Se Ag Sc Se Se Ag Sc Se Se Ag Sc Se Se Ag Sc Se Se Ag Sc Se Se Ag Sc Se Se Ag Sc Se Se Ag Sc Se Se Ag Sc Se Se Ag Sc Se Se Ag Sc Se Se Ag Sc Se Se Ag Sc Se Se Ag Sc Se Se Ag Sc Se Se Ag Sc Se Se Ag Sc Se F F F F Pd Pd F F F F F F F F Pd Pd F F F F F F F F Pd Pd F F F F F F F F Pd Pd F F F F F F F F Pd Pd F F F F F F F F Pd Pd F F F F F F F F Pd Pd F F F F F F F F Pd Pd F F F F F F F F Pd Pd F F F F F F F F Pd Pd F F F F F F F F Pd Pd F F F F F F F F Pd Pd F F F F F F F F Pd Pd F F F F F F F F Pd Pd F F F F", "substrate_atoms": 84, "positions_from_the_learned_potential_A": [[-5.83, 1.6, 7.01], [-7.77, 6.53, 8.25], [-7.77, 2.93, 8.19], [-5.83, 4.68, 9.1], [-7.77, 1.69, 10.48], [-5.83, 6.48, 11.42], [-5.83, 3.29, 11.48], [-7.77, 4.83, 12.6], [-5.83, 1.76, 13.72], [-7.77, 0.0, 14.84], [-7.77, 3.3, 14.84], [-5.83, 4.83, 15.96], [-7.77, 1.76, 17.08], [-5.83, 0.0, 18.2], [-5.83, 3.3, 18.2], [-3.89, 4.83, 19.33], [-5.83, 1.76, 20.45], [-7.77, 0.0, 21.57], [-7.77, 3.3, 21.57], [-5.83, 4.83, 22.69], [-7.77, 1.76, 23.81], [-5.89, 0.01, 25.0], [-5.81, 3.32, 25.01], [-3.87, 4.91, 25.91], [-5.84, 1.81, 27.28], [-7.53, 6.35, 28.29], [-7.74, 2.81, 29.06], [-5.77, 4.87, 29.79], [-1.94, 1.6, 7.01], [-3.89, 6.53, 8.25], [-3.89, 2.93, 8.19], [-1.94, 4.68, 9.1], [-3.89, 1.69, 10.48], [-1.94, 6.48, 11.42], [-1.94, 3.29, 11.48], [-3.89, 4.83, 12.6], [-1.94, 1.76, 13.72], [-3.89, 0.0, 14.84], [-3.89, 3.3, 14.84], [-1.94, 4.83, 15.96], [-3.89, 1.76, 17.08], [-1.94, 0.0, 18.2], [-1.94, 3.3, 18.2], [-0.0, 4.83, 19.33], [-1.94, 1.76, 20.45], [-3.89, 0.0, 21.57], [-3.89, 3.3, 21.57], [-1.94, 4.83, 22.69], [-3.89, 1.76, 23.81], [-1.96, 0.1, 25.05], [-1.95, 3.32, 24.96], [-11.61, 4.82, 25.96], [-2.21, 1.98, 27.22], [-4.22, 6.25, 28.15], [-4.58, 2.45, 29.7], [-1.63, 5.39, 29.32], [-9.71, 1.6, 7.01], [-0.0, 6.53, 8.25], [-0.0, 2.93, 8.19], [-9.71, 4.68, 9.1], [-0.0, 1.69, 10.48], [-9.71, 6.48, 11.42], [-9.71, 3.29, 11.48], [-11.66, 4.83, 12.6], [-9.71, 1.76, 13.72], [-11.66, 0.0, 14.84], [-11.66, 3.3, 14.84], [-9.71, 4.83, 15.96], [-11.66, 1.76, 17.08], [-9.71, 0.0, 18.2], [-9.71, 3.3, 18.2], [-7.77, 4.83, 19.33], [-9.71, 1.76, 20.45], [-11.66, 0.0, 21.57], [-11.66, 3.3, 21.57], [-9.71, 4.83, 22.69], [-11.66, 1.76, 23.81], [-9.59, 6.58, 25.0], [-9.68, 3.3, 24.99], [-7.75, 4.77, 26.12], [-9.7, 1.79, 27.25], [-0.21, 0.35, 27.79], [-0.12, 3.31, 28.35], [-11.05, 5.41, 29.92], [-8.71, 2.29, 53.47], [-8.85, 5.33, 52.97], [-1.5, 0.8, 51.79], [-10.11, 0.76, 51.74], [-2.78, 2.11, 51.64], [-10.03, 5.41, 51.57], [-10.1, 3.47, 51.46], [-1.5, 3.44, 51.51], [-8.77, 5.55, 50.23], [-11.55, 5.51, 50.26], [-8.62, 1.91, 49.66], [-0.03, 1.9, 49.63], [-10.27, 3.97, 48.49], [-1.38, 3.95, 48.48], [-11.53, 5.3, 48.33], [-1.32, 2.01, 48.32], [-1.38, 0.06, 48.19], [-10.26, 0.04, 48.18], [-0.08, 2.12, 46.95], [-8.66, 2.12, 47.01], [-11.58, 5.08, 46.4], [-8.83, 5.06, 46.46], [-1.56, 0.51, 45.24], [-10.11, 0.53, 45.23], [-2.79, 1.89, 45.08], [-10.05, 5.18, 45.08], [-10.12, 3.24, 44.92], [-1.57, 3.26, 44.91], [-8.82, 5.3, 43.71], [-11.58, 5.29, 43.77], [-8.67, 1.66, 43.16], [-0.08, 1.64, 43.22], [-10.3, 3.69, 42.0], [-1.37, 3.71, 41.99], [-11.53, 5.06, 41.84], [-1.31, 1.76, 41.84], [-1.37, 6.42, 41.68], [-10.31, 6.44, 41.67], [-0.08, 1.88, 40.47], [-8.66, 1.88, 40.52], [-11.58, 4.84, 39.91], [-8.83, 4.82, 39.98], [-1.56, 0.27, 38.76], [-10.11, 0.29, 38.74], [-2.79, 1.65, 38.6], [-10.05, 4.94, 38.6], [-10.12, 3.0, 38.44], [-1.57, 3.02, 38.43], [-8.82, 5.06, 37.22], [-11.58, 5.05, 37.28], [-8.67, 1.42, 36.67], [-0.08, 1.4, 36.74], [-10.15, 3.58, 35.36], [-1.41, 3.46, 35.56], [-11.51, 4.83, 35.35], [-1.34, 1.52, 35.37], [-1.4, 6.17, 35.27], [-10.18, 6.12, 35.07], [-0.08, 1.64, 34.02], [-8.72, 1.61, 34.07], [-0.04, 4.66, 33.46], [-7.88, 3.3, 31.87], [-1.28, 0.31, 32.05], [-9.95, 6.56, 32.31], [-2.82, 1.37, 32.09], [-10.09, 4.61, 32.06], [-10.51, 2.71, 31.9], [-0.29, 2.23, 29.83], [-8.76, 4.37, 29.34], [-8.9, 1.54, 30.09], [-2.88, 2.29, 53.47], [-3.02, 5.33, 52.97], [-7.32, 0.8, 51.79], [-4.29, 0.76, 51.74], [-8.61, 2.11, 51.64], [-4.2, 5.41, 51.57], [-4.27, 3.47, 51.46], [-7.33, 3.44, 51.51], [-2.94, 5.55, 50.23], [-5.72, 5.51, 50.26], [-2.79, 1.91, 49.66], [-5.85, 1.9, 49.63], [-4.44, 3.97, 48.49], [-7.2, 3.95, 48.48], [-5.7, 5.3, 48.33], [-7.14, 2.01, 48.32], [-7.21, 0.06, 48.19], [-4.44, 0.04, 48.18], [-5.91, 2.12, 46.95], [-2.84, 2.12, 47.01], [-5.75, 5.08, 46.4], [-3.0, 5.06, 46.46], [-7.39, 0.51, 45.24], [-4.29, 0.53, 45.23], [-8.61, 1.89, 45.08], [-4.22, 5.18, 45.08], [-4.29, 3.24, 44.92], [-7.39, 3.26, 44.91], [-3.0, 5.3, 43.71], [-5.75, 5.29, 43.77], [-2.84, 1.66, 43.16], [-5.91, 1.64, 43.22], [-4.48, 3.69, 42.0], [-7.2, 3.71, 41.99], [-5.7, 5.06, 41.84], [-7.14, 1.76, 41.84], [-7.2, 6.42, 41.68], [-4.48, 6.44, 41.67], [-5.91, 1.88, 40.47], [-2.84, 1.88, 40.52], [-5.75, 4.84, 39.91], [-3.0, 4.82, 39.98], [-7.39, 0.27, 38.76], [-4.29, 0.29, 38.74], [-8.61, 1.65, 38.6], [-4.22, 4.94, 38.6], [-4.29, 3.0, 38.44], [-7.39, 3.02, 38.43], [-3.0, 5.06, 37.22], [-5.75, 5.05, 37.28], [-2.84, 1.42, 36.67], [-5.91, 1.4, 36.74], [-4.44, 3.45, 35.38], [-7.23, 3.47, 35.55], [-5.68, 4.8, 35.34], [-7.15, 1.52, 35.37], [-7.2, 6.18, 35.12], [-4.4, 6.14, 35.12], [-5.87, 1.67, 33.99], [-2.83, 1.51, 34.04], [-5.86, 4.63, 33.37], [-3.05, 4.02, 33.11], [-7.33, 0.43, 32.13], [-3.98, 6.29, 32.0], [-8.83, 1.59, 32.11], [-4.51, 4.41, 31.93], [-4.65, 2.29, 31.84], [-6.4, 1.79, 30.13], [-3.22, 3.75, 30.45], [-3.11, 1.19, 30.07]], "relaxed_positions_A": [[-5.83, 1.6, 7.01], [-7.77, 6.53, 8.25], [-7.77, 2.93, 8.19], [-5.83, 4.68, 9.1], [-7.77, 1.69, 10.48], [-5.83, 6.48, 11.42], [-5.83, 3.29, 11.48], [-7.77, 4.83, 12.6], [-5.83, 1.76, 13.72], [-7.77, 0.0, 14.84], [-7.77, 3.3, 14.84], [-5.83, 4.83, 15.96], [-7.77, 1.76, 17.08], [-5.83, 0.0, 18.2], [-5.83, 3.3, 18.2], [-3.89, 4.83, 19.33], [-5.83, 1.76, 20.45], [-7.77, 0.0, 21.57], [-7.77, 3.3, 21.57], [-5.83, 4.83, 22.69], [-7.77, 1.76, 23.81], [-6.0, -0.08, 25.0], [-5.78, 3.29, 24.92], [-3.93, 4.91, 25.95], [-5.81, 1.55, 27.32], [-7.95, 6.66, 27.75], [-9.36, 2.92, 30.02], [-6.28, 6.27, 30.44], [-1.94, 1.6, 7.01], [-3.89, 6.53, 8.25], [-3.89, 2.93, 8.19], [-1.94, 4.68, 9.1], [-3.89, 1.69, 10.48], [-1.94, 6.48, 11.42], [-1.94, 3.29, 11.48], [-3.89, 4.83, 12.6], [-1.94, 1.76, 13.72], [-3.89, 0.0, 14.84], [-3.89, 3.3, 14.84], [-1.94, 4.83, 15.96], [-3.89, 1.76, 17.08], [-1.94, 0.0, 18.2], [-1.94, 3.3, 18.2], [0.0, 4.83, 19.33], [-1.94, 1.76, 20.45], [-3.89, 0.0, 21.57], [-3.89, 3.3, 21.57], [-1.94, 4.83, 22.69], [-3.89, 1.76, 23.81], [-2.02, 0.22, 25.29], [-1.92, 3.37, 24.89], [-11.6, 4.96, 25.88], [-2.16, 2.28, 27.26], [-5.09, 5.87, 28.13], [-5.44, 2.27, 29.91], [-2.24, 5.53, 29.01], [-9.71, 1.6, 7.01], [-0.0, 6.53, 8.25], [-0.0, 2.93, 8.19], [-9.71, 4.68, 9.1], [-0.0, 1.69, 10.48], [-9.71, 6.48, 11.42], [-9.71, 3.29, 11.48], [-11.66, 4.83, 12.6], [-9.71, 1.76, 13.72], [-11.66, 0.0, 14.84], [-11.66, 3.3, 14.84], [-9.71, 4.83, 15.96], [-11.66, 1.76, 17.08], [-9.71, 0.0, 18.2], [-9.71, 3.3, 18.2], [-7.77, 4.83, 19.33], [-9.71, 1.76, 20.45], [-11.66, 0.0, 21.57], [-11.66, 3.3, 21.57], [-9.71, 4.83, 22.69], [-11.66, 1.76, 23.81], [-9.3, 6.45, 25.1], [-9.74, 3.24, 24.97], [-7.74, 4.45, 26.27], [-9.98, 1.65, 27.22], [-0.5, 0.44, 27.84], [-0.19, 3.89, 28.33], [-11.98, 5.88, 30.23], [-8.88, 2.25, 53.59], [-9.02, 5.29, 53.09], [-1.67, 0.76, 51.9], [-10.29, 0.72, 51.86], [-2.95, 2.08, 51.76], [-10.2, 5.38, 51.69], [-10.27, 3.44, 51.58], [-1.67, 3.4, 51.63], [-8.94, 5.51, 50.35], [-11.72, 5.47, 50.38], [-8.79, 1.87, 49.78], [-0.2, 1.86, 49.75], [-10.44, 3.93, 48.6], [-1.55, 3.91, 48.6], [-11.7, 5.26, 48.44], [-1.49, 1.97, 48.44], [-1.55, 0.03, 48.3], [-10.43, 0.0, 48.29], [-0.25, 2.09, 47.07], [-8.84, 2.08, 47.12], [-11.75, 5.04, 46.52], [-9.0, 5.02, 46.58], [-1.73, 0.48, 45.36], [-10.29, 0.49, 45.35], [-2.96, 1.85, 45.2], [-10.22, 5.14, 45.2], [-10.29, 3.2, 45.04], [-1.74, 3.23, 45.03], [-9.0, 5.26, 43.82], [-11.75, 5.26, 43.88], [-8.84, 1.63, 43.27], [-0.26, 1.61, 43.34], [-10.48, 3.65, 42.12], [-1.54, 3.67, 42.1], [-11.7, 5.03, 41.96], [-1.48, 1.73, 41.96], [-1.55, 6.38, 41.79], [-10.48, 6.4, 41.79], [-0.25, 1.85, 40.58], [-8.84, 1.84, 40.64], [-11.75, 4.8, 40.03], [-9.0, 4.78, 40.09], [-1.73, 0.24, 38.87], [-10.29, 0.25, 38.86], [-2.96, 1.61, 38.71], [-10.22, 4.9, 38.72], [-10.29, 2.96, 38.55], [-1.74, 2.99, 38.55], [-9.0, 5.02, 37.34], [-11.75, 5.02, 37.4], [-8.84, 1.39, 36.79], [-0.26, 1.37, 36.85], [-10.52, 3.49, 35.53], [-1.62, 3.47, 35.74], [-11.82, 4.81, 35.48], [-1.51, 1.55, 35.49], [-1.62, 6.2, 35.29], [-10.5, 6.07, 35.19], [-0.2, 1.67, 34.2], [-8.75, 1.76, 34.15], [-0.44, 4.48, 33.59], [-8.94, 4.49, 31.2], [-1.34, 1.79, 31.89], [-10.6, 6.36, 32.52], [-3.16, 2.02, 32.14], [-10.5, 4.48, 32.45], [-10.3, 2.5, 32.03], [0.28, 2.62, 29.76], [-9.83, 4.32, 28.66], [-9.04, 0.93, 30.3], [-3.05, 2.25, 53.59], [-3.19, 5.29, 53.09], [-7.5, 0.76, 51.9], [-4.46, 0.72, 51.86], [-8.78, 2.08, 51.76], [-4.38, 5.38, 51.69], [-4.45, 3.44, 51.58], [-7.5, 3.4, 51.63], [-3.11, 5.51, 50.35], [-5.9, 5.47, 50.38], [-2.97, 1.87, 49.78], [-6.03, 1.86, 49.75], [-4.61, 3.93, 48.6], [-7.38, 3.91, 48.6], [-5.88, 5.26, 48.44], [-7.32, 1.97, 48.44], [-7.38, 0.03, 48.3], [-4.61, 0.0, 48.29], [-6.08, 2.09, 47.07], [-3.01, 2.08, 47.12], [-5.93, 5.04, 46.52], [-3.17, 5.02, 46.58], [-7.56, 0.48, 45.36], [-4.46, 0.49, 45.35], [-8.79, 1.85, 45.2], [-4.39, 5.14, 45.2], [-4.46, 3.2, 45.04], [-7.57, 3.23, 45.03], [-3.17, 5.26, 43.82], [-5.92, 5.26, 43.88], [-3.01, 1.63, 43.27], [-6.08, 1.61, 43.34], [-4.65, 3.65, 42.12], [-7.37, 3.67, 42.1], [-5.87, 5.03, 41.96], [-7.31, 1.73, 41.96], [-7.37, 6.38, 41.79], [-4.65, 6.4, 41.79], [-6.08, 1.85, 40.58], [-3.01, 1.84, 40.64], [-5.93, 4.8, 40.03], [-3.17, 4.78, 40.09], [-7.56, 0.24, 38.87], [-4.46, 0.25, 38.86], [-8.79, 1.61, 38.71], [-4.39, 4.9, 38.72], [-4.46, 2.96, 38.55], [-7.57, 2.99, 38.55], [-3.17, 5.02, 37.34], [-5.92, 5.02, 37.4], [-3.01, 1.39, 36.79], [-6.08, 1.37, 36.85], [-4.58, 3.51, 35.53], [-7.35, 3.48, 35.64], [-5.86, 4.84, 35.42], [-7.32, 1.54, 35.5], [-7.38, 6.19, 35.27], [-4.58, 6.15, 35.21], [-6.08, 1.68, 34.13], [-2.97, 1.83, 34.11], [-5.87, 4.63, 33.51], [-3.0, 4.0, 32.24], [-7.25, 0.01, 32.3], [-3.38, 6.68, 32.02], [-8.76, 1.24, 32.28], [-4.63, 5.11, 31.6], [-5.19, 2.43, 31.89], [-7.34, 2.92, 29.81], [-4.84, 3.99, 29.24], [-3.43, 1.98, 30.14]], "largest_force_eV_per_A": 0.141}, "notes_on_the_results": {"warnings": ["The slab of AgScSe₂ carries a field, by which its levels are put 0.12 eV higher at the interface than in its middle. The values are less sure for that.", "The slab of PdF₄ carries a field, by which its levels are put 0.27 eV lower at the interface than in its middle. The values are less sure for that.", "Alone, the slab of PdF₄ has states deep in its gap, as a face that isn't fully reconstructed does. Its bare levels, the dipole and the work may therefore be far from a real surface's, and so may the line-up where the crystals hardly bond.", "The joined cell has next to no gap in r²SCAN, so the offsets depend on how the states there are filled.", "The joined cell has rearranged, moving an atom of Se in AgScSe₂ by 2.6 Å and an atom of F in PdF₄ by 3.1 Å, and another search could end elsewhere.", "The crystals have begun to react or mix, and the values include that. These atoms have lost at least half of their shortest bonds to their own crystal, and are bonded to the other: 2 Sc of AgScSe₂ (from Se to F), 1 Se of AgScSe₂ (from Ag to Pd) and 5 F of PdF₄ (from Pd to Sc).", "The calculated cell of PdF₄ differs in shape from its measured one by over 5%, so the fit and the strains may not be the real crystal's.", "Relaxation hadn't settled in the joined cell (0.14 eV/Å)."]}, "run_times": ["structure search with the learned potential PET-MAD and D3 (224 atoms): 856 s on 16 vCPUs (AMD EPYC).", "r²SCAN+rVV10 potentials and edges of a bulk crystal in our DFT code, 2 runs (4 to 10 atoms): 3 to 9 s each on 16 vCPUs (AMD EPYC).", "HSE06 band edges of a bulk crystal in our DFT code, 2 runs (4 to 10 atoms): 14 to 19 s each on 16 vCPUs (AMD EPYC, Intel Xeon).", "r²SCAN+rVV10 relaxation of a slab in our DFT code, 5 runs (84 to 224 atoms): 195 to 3,717 s each on 16 vCPUs (AMD EPYC).", "r²SCAN+rVV10 single point of a slab in our DFT code, 3 runs (84 to 224 atoms): 73 to 658 s each on 16 vCPUs (AMD EPYC, Intel Xeon)."]}